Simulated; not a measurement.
{"formula": "Y3Al4Ge2", "space_group": "C2/m", "property": "Bader charges", "method": {"name": "r²SCAN, with Bader's analysis of the density", "program": "our DFT code", "known_error": "In our tests on over 100 crystals, our DFT code's and VASP's mean charges of an element differed by 0.01 e in the median, and by about 0.3 e at most, in perchlorates, where our DFT code's match a calculation with all the electrons."}, "notes": ["A Bader charge is not an oxidation state: in a salt it's usually smaller, and in an alloy it also counts how the atoms share the space.", "Our own script averages the atoms' charges, and gives any maximum of the density on a bond between two like atoms of a non-metal or metalloid to those atoms.", "Electrons between the atoms, as in an electride, count as an atom's unless the density has a maximum there."], "caution": "Some of these results are doubtful; see the notes after them.", "structure": {"cell": {"a": 10.986, "b": 4.239, "c": 8.431, "beta": 103.43}, "sites": [["Y", "2a", 0, 0, 0], ["Y", "4i", 0.3321, 0, 0.3357], ["Al", "4i", 0.0472, 0, 0.3812], ["Al", "4i", 0.2713, 0, 0.9376], ["Ge", "4i", 0.3861, 0, 0.7197]], "relaxed_in": "r²SCAN", "starting_structure": "a calculated one from the Alexandria database"}, "values": {"mean_charges_e": {"Y": 1.55, "Al": null, "Ge": -2.46}, "mean_basin_volumes_Å3": {"Y": 17.1, "Al": 15.6, "Ge": 32.6}, "electrons_outside_the_atoms_per_formula_unit": null}, "ground_state": {"method": "r²SCAN", "program": "our DFT code", "energy_above_hull_meV_per_atom": 59, "magnetic_order": "none"}, "notes_on_the_results": {"notes": ["The density has maxima away from the nuclei, whose 2.17 electrons per formula unit belong to no atom.", "Some are so faint that a small change of the density could remove them. Al has +0.61 e with them and about +0.07 without, so its charge is not settled.", "The basins leave out 6% of the cell, where the density is under 0.001 electrons per bohr³ or belongs to no atom.", "The remaining notes are on the crystal's structure and ground state.", "Another structure of this formula, one from Alexandria in space group P-62m, lies 21 meV per atom below the crystal."]}, "run_times": {"this_property": ["Our DFT code, r²SCAN single point with Bader charges (9 atoms, 480 k-points): 14 s on 16 vCPUs (Intel Xeon)."]}}